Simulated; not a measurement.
{"formula": "Ca2AlO3F", "space_group": "P4/nmm", "property": "effective masses", "method": {"name": "r²SCAN without spin–orbit coupling or phonons, as the bare bands' conductivity masses, averaged over each edge's carriers at 300 K", "program": "The DFT code and BoltzTraP2 26.3.1", "known_error": "In our tests against HSE06 with spin–orbit coupling, r²SCAN's mean masses were 8% off for the electrons of 12 semiconductors and 13% off for the holes of nine, which were mostly too light."}, "notes": ["A carrier's mass is the harmonic mean over directions.", "The distance to the next band is the least at one k-point, among the states within 0.1 eV of the edge.", "Values are capped at 50 mₑ. A heavier mass is only rough, and the interpolation's noise can make it far too light.", "The remaining notes are on the crystal's structure and ground state.", "The gap in r²SCAN is typically 20 to 30% too narrow, by our tests."], "structure": {"origin_choice": 2, "cell": {"a": 3.636, "c": 12.302}, "sites": [["Ca", "2c", 0.25, 0.25, 0.1013], ["Ca", "2c", 0.25, 0.25, 0.3763], ["Al", "2c", 0.25, 0.25, 0.7698], ["O", "2c", 0.25, 0.25, 0.9168], ["O", "4f", 0.75, 0.25, 0.2563], ["F", "2c", 0.25, 0.25, 0.5645]], "relaxed_in": "r²SCAN", "starting_structure": "a calculated one from the Open Quantum Materials Database"}, "values": {"electron_mass_mₑ": 0.72, "electron_masses_by_direction_mₑ": {"in the ab plane": 0.59, "along c": 1.2}, "electron_density_of_states_mass_mₑ": 0.97, "effective_density_of_conduction_states_at_300_K_per_cm3": 2.4e+19, "conduction_bottom_at": "Γ", "distance_to_the_next_conduction_band_eV": 0.0, "hole_mass_mₑ": 1.3, "hole_masses_by_direction_mₑ": {"in the ab plane": 0.84, "along c": "over 50"}, "hole_density_of_states_mass_mₑ": 3.2, "effective_density_of_valence_states_at_300_K_per_cm3": 1.4e+20, "valence_top_at": "A", "distance_to_the_next_valence_band_eV": 0.0}, "ground_state": {"method": "r²SCAN", "program": "dft", "energy_above_hull_meV_per_atom": 23, "magnetic_order": "none"}, "notes_on_the_results": {"notes": ["Holes, whose edge lies at A: 0.84 mₑ in the ab plane and over 23000 along c, with a harmonic mean of 1.26. Their density-of-states mass, with all bands and valleys, is 3.21 mₑ. Two bands meet at the edge, to within 5 meV."]}, "run_times": {"this_property": ["r²SCAN single point with band energies, 2 runs (14 atoms, 64 k-points): 9 s (bands at 1 k-point) and 16 s (bands at 45 k-points) on 4 vCPUs (AMD EPYC).", "r²SCAN single point with band energies, 4 runs (14 atoms, 64 k-points): from 8 s (bands at 320 k-points) to 12 s (bands at 136 k-points) on 16 vCPUs (AMD EPYC), summing to 39 s.", "BoltzTraP2, band interpolation and Boltzmann transport (14 atoms, 4 bands, 246 irreducible k-points): 4 s on 4 vCPUs (AMD EPYC).", "Together these used 12 vCPU-minutes."]}}